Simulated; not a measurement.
{"formula": "Sr2ZnMoO6", "space_group": "I4/m", "property": "point defect", "of": {"defect": "Zn on Sr's site"}, "method": {"name": "DD-RSH-CAM supercell at one k-point, with the atoms held where r²SCAN left them after a search in PBEsol, and corrected for its size", "program": "VASP 6.6.1, with our DFT code for the band gap and the permittivities, and pydefect 0.10.1 for the correction"}, "notes": ["Charges from +4 to −2 were calculated, in a supercell of 60 atoms whose images lie 9.7 Å apart. There, at one mean-value k-point, away from Γ, VASP relaxed 25 defect structures with PBEsol, and then, with r²SCAN, the best at each charge that the defect held. A relaxation stops, often at its first step in the second functional, once it is predicted to gain under 4 meV more in the first or 8 meV in the second, and that gain is counted. One that runs out of steps may have up to 50 meV left. The size correction (after Kumagai and Oba) uses a static permittivity of 30 to 37 by axis.", "An electron that might trap itself beside it wasn't sought. This Zn has no valence electron left to give once the defect's charge is 0, so at +2 the further holes are on the host's atoms. Only the nearest neighbours are listed, so longer bonds may be left out.", "The remaining notes are on the crystal's structure and ground state.", "The gap in r²SCAN is typically 20 to 30% too narrow, by our tests."], "caution": "Some of these results are doubtful; see the notes after them.", "values": {"host_band_gap_eV": 4.7, "transition_levels": [{"charges": "+3/+2", "above_valence_band_eV": 1.92, "below_conduction_band_eV": 2.78}, {"charges": "+2/0", "above_valence_band_eV": 2.2, "below_conduction_band_eV": 2.5}, {"charges": "0/-1", "above_valence_band_eV": 3.9, "below_conduction_band_eV": 0.8}]}, "structure": {"cell": {"a": 5.562, "c": 8.019}, "sites": [["Sr", "4d", 0, 0.5, 0.25], ["Zn", "2a", 0, 0, 0], ["Mo", "2b", 0, 0, 0.5], ["O", "4e", 0, 0, 0.2607], ["O", "8h", 0.2189, 0.302, 0]], "relaxed_in": "r²SCAN", "starting_structure": "a measured one from the Crystallography Open Database"}, "ground_state": {"method": "r²SCAN", "program": "our DFT code", "energy_above_hull_meV_per_atom": 3, "magnetic_order": "none"}, "notes_on_the_results": {"notes": ["VASP then ran DD-RSH-CAM on seven of the defect's structures and on the perfect cell, with the atoms held. Those are the states that were stable in r²SCAN or might become so, and the hybrid hasn't tested any other charge. The valence-band top is the perfect cell's highest level, moved by r²SCAN's step from its k-point to the true top, and the gap of 4.7 eV is DD-RSH-CAM's by our DFT code. DD-RSH-CAM's share of exact exchange falls from 100% at short range to 21% at long range, which is the inverse of the crystal's electronic permittivity, and is half way between at 0.3 Å. Where a band edge is made of d levels whose shell isn't full, DD-RSH-CAM's gap can be far too wide: by 1 to 3 eV in the monoxides from MnO to NiO (Liu et al., 2020, J. Phys.: Condens. Matter 32, 015502). In our tests it is 0.7 eV too wide in TiO₂, whose shell is empty, and in LiCoO₂, whose cobalt has no moment, it is 6.5 eV where HSE06 gives 4.2.", "As the Fermi level rises through the gap, the defect's charge goes from +3 to +2, then 0, then −1. (+3/+2) lies 1.92 eV above the valence-band top and 2.78 eV below the conduction-band bottom. (+2/0) lies 2.20 eV above the valence-band top and 2.50 eV below the conduction-band bottom. It takes more than one electron at once (negative U), and there the charge +1 lies 0.58 eV higher. (0/−1) lies 3.90 eV above the valence-band top and 0.80 eV below the conduction-band bottom.", "Counting from the valence-band top, the study from r²SCAN's energies, in HSE06's gap of 3.6 eV, has (+3/+2) at 0.96 eV; (+2/0) at 1.13 eV. That puts (+3/+2) 2.69 eV and (+2/0) 2.51 eV below HSE06's conduction-band bottom.", "At a charge of 0, it has 6 O at 1.99 to 2.80 Å, where Sr had 12 O at 2.59 to 3.05 Å (of which 6 O are now 3.32 to 3.44 Å away), and lies 0.7 Å off the site, and one O atom has moved 0.7 Å towards the defect's site. At a charge of −1, with one unpaired electron and 81% of the atoms' spin on one Mo, it has 6 O at 2.00 to 2.80 Å, where Sr had 12 O at 2.59 to 3.05 Å (of which 6 O are now 3.34 to 3.49 Å away), and lies 0.7 Å off the site. At a charge of +2, it has 7 O at 2.01 to 2.95 Å, where Sr had 12 O at 2.59 to 3.05 Å (of which 5 O are now 3.11 to 3.52 Å away), and lies 0.7 Å off the site, and one O atom has moved 1.6 Å off its site, and two O have formed a bond of 1.51 Å. At a charge of +3, with one unpaired electron and 89% of the atoms' spin on two O, it has 7 O at 1.99 to 3.06 Å, where Sr had 12 O at 2.59 to 3.05 Å (of which 5 O are now 2.98 to 3.62 Å away), and lies 0.9 Å off the site, and one O atom has moved 1.7 Å towards the defect's site, and two O have formed a bond of 1.36 Å.", "At a charge of +3, DD-RSH-CAM leaves a force of 2.7 eV/Å, net of any in the perfect cell, on an atom, so that state might gain up to some tenths of an eV by relaxing.", "In the study in r²SCAN, but for the move of the valence-band top to HSE06's, the last hole at a charge of +3 and +2 is bound hardly more deeply, if at all, than one that traps itself in the perfect crystal, which gains 0.40 eV with its self-interaction avoided. So it may belong or pass to the host, and those charges may not be stable. The study in r²SCAN doesn't count a charge of −1, since a carrier is too loosely held there. By that study one electron traps itself in the perfect crystal, and gains 0.37 eV. So the last electron may belong or pass to the host, and that charge may not be stable."], "on_the_method": {"known_error": "This sort of defect wasn't checked systematically, but donors' levels deeper than 0.1 eV were 0.4 eV from measured ones on average, and anion vacancies' 0.2 eV."}}, "run_times": {"this_property": ["Our DFT code, r²SCAN DFPT permittivity and Born charges with their ground state (10 atoms, 5×5×5 k-mesh, further k-points of its own for the field's response): 10 s on 16 vCPUs (AMD EPYC).", "Our DFT code, RPA@r²SCAN dielectric matrix at one q-point with its ground state (10 atoms, 4 k-points, 1,113 empty bands, 150 eV screening cutoff): 14 s on 16 vCPUs (AMD EPYC).", "Our DFT code, DD-RSH-CAM single point (10 atoms, 4×4×4 k-mesh): 24 s on 16 vCPUs (AMD EPYC).", "Our DFT code, DD-RSH-CAM's screened stand-in single point with band energies (10 atoms, 4×4×4 k-mesh, bands at 4 k-points): 48 s on 16 vCPUs (AMD EPYC).", "Our DFT code, r²SCAN single point (10 atoms, 4×4×4 k-mesh): 12 s on 4 vCPUs (AMD EPYC 7R43).", "Our DFT code, HSE06 single point with band energies (10 atoms, 4×4×4 k-mesh, bands at 4 k-points): 35 s on 16 vCPUs (AMD EPYC).", "Our DFT code, r²SCAN single point with band energies (10 atoms, 6×6×6 k-mesh, bands at 4 k-points): 8 s on 4 vCPUs (AMD EPYC).", "Our DFT code, r²SCAN DFPT Γ-point phonons, permittivity and Born charges with their ground state (10 atoms, 5×5×5 k-mesh, further k-points of its own for the field's response): 21 s on 16 vCPUs (AMD EPYC).", "pydefect, finite-size charge corrections, 47 runs: 2 to 5 s each on 4 vCPUs, summing to 2.1 min.", "Its runs, timed or not, include those on the perfect crystal, and the semilocal search for the defect's structures."]}}